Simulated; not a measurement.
{"formula": "La5Bi3Br", "space_group": "P6_3/mcm", "property": "electric field gradients and quadrupole couplings", "method": {"name": "r²SCAN+rVV10", "program": "dft", "known_error": "These runs use the DFT code's usual PAW data, as the ground state did."}, "notes": ["Spin–orbit coupling is left out, which can move the gradients at and beside Bi. In our tests it moved some heavy elements' by next to nothing, and Bi's in Bi₂Se₃ by over half.", "The gradients are those of the magnetic state, whose order, uneven filling of the orbitals or slight distortion can give a site a gradient or an asymmetry that the structure's symmetry forbids. Where it makes a site's atoms differ, the largest is given. An NQR line leaves out the hyperfine field of that order, which would split it."], "caution": "Some of these results are doubtful; see the notes after them.", "values": {"sites": {"La1": {"Vzz_1e21_V_per_m2": 12.2, "asymmetry": 0.0, "isotope": "139La", "quadrupole_coupling_size_MHz": 60.5, "highest_NQR_line_MHz": 13.0}, "La2": {"Vzz_1e21_V_per_m2": -8.48, "asymmetry": 0.01, "isotope": "139La", "quadrupole_coupling_size_MHz": 42.2, "highest_NQR_line_MHz": 9.05}, "Bi": {"Vzz_1e21_V_per_m2": 11.6, "asymmetry": 0.14, "Vzz_axis": "along c", "isotope": "209Bi", "quadrupole_coupling_size_MHz": 118, "highest_NQR_line_MHz": 19.7}, "Br": {"Vzz_1e21_V_per_m2": -5.37, "asymmetry": 0.0, "isotope": "79Br", "quadrupole_coupling_size_MHz": 40.1, "highest_NQR_line_MHz": 20.0}}}, "structure": {"cell": {"a": 9.781, "c": 6.806}, "sites": [["La", "4d", "1/3", "2/3", 0], ["La", "6g", 0.2736, 0, 0.25], ["Bi", "6g", 0.6179, 0, 0.25], ["Br", "2b", 0, 0, 0]], "relaxed_in": "r²SCAN+rVV10", "starting_structure": "a measured one from the Crystallography Open Database"}, "ground_state": {"method": "r²SCAN+rVV10", "program": "dft", "energy_above_hull_meV_per_atom": 0, "magnetic_order": "antiferromagnetic", "kind_of_order_is_decided_in_this_method": false}, "notes_on_the_results": {"notes": ["The gradients are for atoms at rest. Vzz is the tensor's principal value of largest size. A coupling is the size of eQVzz/h, for the isotope's tabulated quadrupole moment Q (Stone, IAEA, INDC(NDS)-0833, 2021, and for Bi arXiv:2503.19488). A site's number counts its element's sites in the structure's order.", "At La1, La2 and Br, a coarser mesh of k-points may change the gradient by up to a quarter, or by 0.04 × 10²¹ V/m² where it is small.", "The remaining notes are on the crystal's structure and ground state.", "The magnetic order is undecided, since the lowest states are too close to rank with confidence. Only some starts reach its moments, and DFT often gives such a metal moments that the real one lacks, so this one's may not be real."]}, "run_times": {"this_property": ["r²SCAN+rVV10 single point with electric field gradients (18 atoms, 490 k-points, spin-polarised): 12 min on 16 vCPUs (Intel Xeon).", "r²SCAN+rVV10 single point with electric field gradients on a coarser k-mesh as a check (18 atoms, 200 k-points, spin-polarised): 7.9 min on 4 vCPUs (Intel Xeon).", "Together these used 3.8 vCPU-hours."]}}